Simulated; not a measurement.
{"formula": "HfO2", "space_group": "Pnma", "property": "band gap", "method": {"name": "HSE06, without phonons or spin–orbit coupling, but for the values that name the coupling", "program": "dft"}, "notes": ["The change that spin–orbit coupling makes to the gap is from HSE06 made self-consistent with it."], "structure": {"cell": {"a": 5.541, "b": 3.316, "c": 6.468}, "sites": [["Hf", "4c", 0.2478, 0.25, 0.1091], ["O", "4c", 0.3601, 0.25, 0.4243], ["O", "4c", 0.4775, 0.25, 0.8404]], "relaxed_in": "r²SCAN", "starting_structure": "a calculated one from the Materials Project"}, "values": {"band_gap_eV": 4.98, "gap_type": "direct", "valence_top_at": "Γ", "conduction_bottom_at": "Γ", "least_direct_gap_eV": 4.98, "band_gap_with_spin_orbit_eV": 4.92, "least_direct_gap_with_spin_orbit_eV": 4.92}, "measured": ["Measured on HfO2 (phase not stated): band gap 5.6 eV (approximate, gate dielectric).", "Measured on HfO2 (phase not stated): band gap 5.8 eV (approximate).", "Measured on HfO2 (phase not stated): band gap 5.6 eV.", "Measured on HfO2 (monoclinic, P21/c): smallest direct gap 5.61 eV (powder, 300 K, diffuse reflectance).", "Measured on HfO2 (phase not stated): smallest direct gap 5.9 eV."], "ground_state": {"method": "r²SCAN", "program": "dft", "energy_above_hull_meV_per_atom": 116, "band_gap_eV": 3.97, "band_gap_with_spin_orbit_eV": 3.92, "magnetic_order": "none"}, "notes_on_the_results": {"notes": ["The remaining notes are on the crystal's structure and ground state.", "The crystal lies 116 meV per atom above another structure of this formula, a measured one (COD 1528988) in space group P2_1/c."], "on_the_method": {"known_error": "In our tests on crystals other than halides to which it gave 4 to 6 eV, HSE06 missed 14 measured band gaps by 0.4 eV on average, nearly always too narrow, and 28 edges of absorption by as much, either way."}}, "run_times": {"this_property": ["HSE06 single point, 2 runs (12 atoms): 11 s (45 k-points) and 15 s (54 k-points) on 16 vCPUs.", "HSE06+SOC single point (12 atoms, 45 k-points): 3.0 min on 16 vCPUs (AMD EPYC).", "Together these used 55 vCPU-minutes."]}}